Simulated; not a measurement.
{"series": "Mg adatoms at steps of Rh", "what_changes": "the step", "about": "These values are gathered from the members' own records, and the series may have further members that aren't given here. A pair of members is compared in the methods that have both. The methods disagree on it if two put it in opposite orders, each by more than any stated margin, and it's otherwise too close to tell if one is within that margin. Signs are counted likewise. A percentage is null where the mean size is within the margin. Agreement between methods doesn't show that they're right.", "quantities": [{"quantity": "barrier for hopping along the step's foot, in eV", "methods_and_checks": ["Plane-wave PAW in the DFT code. Sites and paths were searched on a learned potential that was corrected to each member's first method, and were converged in every semilocal one, while any hybrid's values are single points. The steps lie only four to six rows apart, and wider terraces weren't tried. That, the slab's thinness and its k-mesh can each move a small value by a large part of itself. A barrier for hopping is the highest saddle on the lowest route that was found from the adatom's lowest site to a copy of it, less that site's energy. Against 5 measured barriers along steps, r²SCAN+rVV10's median error is 35% (0.27 eV), and against 10 measured Ehrlich–Schwoebel barriers it is 0.15 eV (120% of their mean size), with 0.68 eV the worst. PBEsol's are 39% and 136%, and RPBE's 30% and 98%. Always guessing the median measured value would err by 18% and 0.05 eV (44%), so both miss our marks. It was noticed afterwards that one measured descent probably counts from a trap at the step's brink. Counted so, r²SCAN+rVV10's median error falls to 0.10 eV (85%), which still misses. Real steps have kinks, at which descent can be easier."], "members": [{"member": "a B step (with a triangular microfacet) of Rh(111)", "note": "Its own record lists a doubt.", "PBEsol": 0.27, "r²SCAN+rVV10": 0.243, "RPBE": 0.246}, {"member": "a close-packed step of Rh(100)", "note": "Its own record lists a doubt.", "PBEsol": 0.347, "r²SCAN+rVV10": 0.37, "RPBE": 0.331}, {"member": "an A step (with a square microfacet) of Rh(111)", "note": "Its own record lists a doubt.", "PBEsol": 0.296, "r²SCAN+rVV10": 0.305, "RPBE": 0.293}], "agreement": {"margin": 0.02, "all methods": {"on_each_member's_sign": {"agree": 3, "disagree": 0}, "on_each_pair's_order": {"agree": 3, "disagree": 0}}, "r²SCAN+rVV10 against PBEsol": {"on_each_member's_sign": {"agree": 3, "disagree": 0}, "on_each_pair's_order": {"agree": 3, "disagree": 0}, "mean_difference": 0.00167, "mean_absolute_difference_as_percent_of_the_mean_size": 6.5, "mean_absolute_difference_in_changes_between_members_as_percent_of_their_mean_size": 64.9}, "RPBE against PBEsol": {"on_each_member's_sign": {"agree": 3, "disagree": 0}, "on_each_pair's_order": {"agree": 3, "disagree": 0}, "mean_difference": -0.0143, "mean_absolute_difference_as_percent_of_the_mean_size": 4.7, "mean_absolute_difference_in_changes_between_members_as_percent_of_their_mean_size": 27.3}}}, {"quantity": "Ehrlich–Schwoebel barrier, by a hop, in eV", "methods_and_checks": ["Plane-wave PAW in the DFT code. Sites and paths were searched on a learned potential that was corrected to each member's first method, and were converged in every semilocal one, while any hybrid's values are single points. The steps lie only four to six rows apart, and wider terraces weren't tried. That, the slab's thinness and its k-mesh can each move a small value by a large part of itself. An Ehrlich–Schwoebel barrier is the descent's saddle less that of the terrace's hop. Against 5 measured barriers along steps, r²SCAN+rVV10's median error is 35% (0.27 eV), and against 10 measured Ehrlich–Schwoebel barriers it is 0.15 eV (120% of their mean size), with 0.68 eV the worst. PBEsol's are 39% and 136%, and RPBE's 30% and 98%. Always guessing the median measured value would err by 18% and 0.05 eV (44%), so both miss our marks. It was noticed afterwards that one measured descent probably counts from a trap at the step's brink. Counted so, r²SCAN+rVV10's median error falls to 0.10 eV (85%), which still misses. Real steps have kinks, at which descent can be easier."], "members": [{"member": "a B step (with a triangular microfacet) of Rh(111)", "note": "Its own record lists a doubt.", "PBEsol": 0.591, "r²SCAN+rVV10": 0.61, "RPBE": 0.511}, {"member": "a close-packed step of Rh(100)", "note": "Its own record lists a doubt.", "PBEsol": 0.476, "r²SCAN+rVV10": 0.525, "RPBE": 0.407}, {"member": "an A step (with a square microfacet) of Rh(111)", "note": "Its own record lists a doubt.", "PBEsol": 0.462, "r²SCAN+rVV10": 0.488, "RPBE": 0.396}], "agreement": {"margin": 0.02, "all methods": {"on_each_member's_sign": {"agree": 3, "disagree": 0}, "on_each_pair's_order": {"agree": 2, "disagree": 0, "too_close_to_tell": 1}}, "r²SCAN+rVV10 against PBEsol": {"on_each_member's_sign": {"agree": 3, "disagree": 0}, "on_each_pair's_order": {"agree": 2, "disagree": 0, "too_close_to_tell": 1}, "mean_difference": 0.0313, "mean_absolute_difference_as_percent_of_the_mean_size": 6.1, "mean_absolute_difference_in_changes_between_members_as_percent_of_their_mean_size": 23.3}, "RPBE against PBEsol": {"on_each_member's_sign": {"agree": 3, "disagree": 0}, "on_each_pair's_order": {"agree": 2, "disagree": 0, "too_close_to_tell": 1}, "mean_difference": -0.0717, "mean_absolute_difference_as_percent_of_the_mean_size": 14.1, "mean_absolute_difference_in_changes_between_members_as_percent_of_their_mean_size": 10.9}}}, {"quantity": "Ehrlich–Schwoebel barrier, by exchange, in eV", "methods_and_checks": ["Plane-wave PAW in the DFT code. Sites and paths were searched on a learned potential that was corrected to each member's first method, and were converged in every semilocal one, while any hybrid's values are single points. The steps lie only four to six rows apart, and wider terraces weren't tried. That, the slab's thinness and its k-mesh can each move a small value by a large part of itself. An Ehrlich–Schwoebel barrier is the descent's saddle less that of the terrace's hop. Against 5 measured barriers along steps, r²SCAN+rVV10's median error is 35% (0.27 eV), and against 10 measured Ehrlich–Schwoebel barriers it is 0.15 eV (120% of their mean size), with 0.68 eV the worst. PBEsol's are 39% and 136%, and RPBE's 30% and 98%. Always guessing the median measured value would err by 18% and 0.05 eV (44%), so both miss our marks. It was noticed afterwards that one measured descent probably counts from a trap at the step's brink. Counted so, r²SCAN+rVV10's median error falls to 0.10 eV (85%), which still misses. Real steps have kinks, at which descent can be easier."], "members": [{"member": "a B step (with a triangular microfacet) of Rh(111)", "note": "Its own record lists a doubt.", "PBEsol": 0.791, "r²SCAN+rVV10": 0.662, "RPBE": 0.618}, {"member": "an A step (with a square microfacet) of Rh(111)", "note": "Its own record lists a doubt.", "PBEsol": 1.021, "r²SCAN+rVV10": 0.96, "RPBE": 0.794}], "agreement": {"margin": 0.02, "all methods": {"on_each_member's_sign": {"agree": 2, "disagree": 0}, "on_each_pair's_order": {"agree": 1, "disagree": 0}}, "r²SCAN+rVV10 against PBEsol": {"on_each_member's_sign": {"agree": 2, "disagree": 0}, "on_each_pair's_order": {"agree": 1, "disagree": 0}, "mean_difference": -0.095, "mean_absolute_difference_as_percent_of_the_mean_size": 10.5, "mean_absolute_difference_in_changes_between_members_as_percent_of_their_mean_size": 29.6}, "RPBE against PBEsol": {"on_each_member's_sign": {"agree": 2, "disagree": 0}, "on_each_pair's_order": {"agree": 1, "disagree": 0}, "mean_difference": -0.2, "mean_absolute_difference_as_percent_of_the_mean_size": 22.1, "mean_absolute_difference_in_changes_between_members_as_percent_of_their_mean_size": 23.5}}}, {"quantity": "energy at the step's foot, from the terrace, in eV", "methods_and_checks": ["Plane-wave PAW in the DFT code. Sites and paths were searched on a learned potential that was corrected to each member's first method, and were converged in every semilocal one, while any hybrid's values are single points. The steps lie only four to six rows apart, and wider terraces weren't tried. That, the slab's thinness and its k-mesh can each move a small value by a large part of itself. It is negative where the step's foot binds the adatom more strongly than the terrace does. It wasn't checked against measurements."], "members": [{"member": "a B step (with a triangular microfacet) of Rh(111)", "note": "Its own record lists a doubt.", "PBEsol": -0.655, "r²SCAN+rVV10": -0.633, "RPBE": -0.588}, {"member": "a close-packed step of Rh(100)", "note": "Its own record lists a doubt.", "PBEsol": -0.432, "r²SCAN+rVV10": -0.417, "RPBE": -0.386}, {"member": "an A step (with a square microfacet) of Rh(111)", "note": "Its own record lists a doubt.", "PBEsol": -0.885, "r²SCAN+rVV10": -0.9, "RPBE": -0.803}], "agreement": {"margin": 0.02, "all methods": {"on_each_member's_sign": {"agree": 3, "disagree": 0}, "on_each_pair's_order": {"agree": 3, "disagree": 0}}, "r²SCAN+rVV10 against PBEsol": {"on_each_member's_sign": {"agree": 3, "disagree": 0}, "on_each_pair's_order": {"agree": 3, "disagree": 0}, "mean_difference": 0.00733, "mean_absolute_difference_as_percent_of_the_mean_size": 2.6, "mean_absolute_difference_in_changes_between_members_as_percent_of_their_mean_size": 8.2}, "RPBE against PBEsol": {"on_each_member's_sign": {"agree": 3, "disagree": 0}, "on_each_pair's_order": {"agree": 3, "disagree": 0}, "mean_difference": 0.065, "mean_absolute_difference_as_percent_of_the_mean_size": 9.9, "mean_absolute_difference_in_changes_between_members_as_percent_of_their_mean_size": 7.9}}}, {"quantity": "adsorption energy at the step's foot, in eV", "methods_and_checks": ["Plane-wave PAW in the DFT code. Sites and paths were searched on a learned potential that was corrected to each member's first method, and were converged in every semilocal one, while any hybrid's values are single points. The steps lie only four to six rows apart, and wider terraces weren't tried. That, the slab's thinness and its k-mesh can each move a small value by a large part of itself. An adsorption energy is from the clean slab and the free atom, and is negative where the atom binds. Against 26 measured adsorption energies of metal atoms, nearly all on metals, r²SCAN+rVV10's median error is 26% (0.53 eV; always guessing the measured median gives 15%), and it binds too strongly in 21. That misses our mark of 10%."], "members": [{"member": "a B step (with a triangular microfacet) of Rh(111)", "note": "Its own record lists a doubt.", "PBEsol": -3.379, "r²SCAN+rVV10": -3.459, "RPBE": -2.657}, {"member": "a close-packed step of Rh(100)", "note": "Its own record lists a doubt.", "PBEsol": -3.615, "r²SCAN+rVV10": -3.733, "RPBE": -2.889}, {"member": "an A step (with a square microfacet) of Rh(111)", "note": "Its own record lists a doubt.", "PBEsol": -3.614, "r²SCAN+rVV10": -3.733, "RPBE": -2.881}], "agreement": {"margin": 0.02, "all methods": {"on_each_member's_sign": {"agree": 3, "disagree": 0}, "on_each_pair's_order": {"agree": 2, "disagree": 0, "too_close_to_tell": 1}}, "r²SCAN+rVV10 against PBEsol": {"on_each_member's_sign": {"agree": 3, "disagree": 0}, "on_each_pair's_order": {"agree": 2, "disagree": 0, "too_close_to_tell": 1}, "mean_difference": -0.106, "mean_absolute_difference_as_percent_of_the_mean_size": 3.0, "mean_absolute_difference_in_changes_between_members_as_percent_of_their_mean_size": 16.5}, "RPBE against PBEsol": {"on_each_member's_sign": {"agree": 3, "disagree": 0}, "on_each_pair's_order": {"agree": 2, "disagree": 0, "too_close_to_tell": 1}, "mean_difference": 0.727, "mean_absolute_difference_as_percent_of_the_mean_size": 20.6, "mean_absolute_difference_in_changes_between_members_as_percent_of_their_mean_size": 4.7}}}]}